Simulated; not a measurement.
{"defect": "O in place of N", "place": "6.1 Å into the Al₀.₂₅Ga₀.₇₅N from interface 2, the N face, (000-1), of Al₀.₂₅Ga₀.₇₅N under Al₂O₃", "stack": "Al₂O₃ on Al₀.₂₅Ga₀.₇₅N(0001)", "series": ["O on the N site of Al₀.₂₅Ga₀.₇₅N in a stack of Al₂O₃ on Al₀.₂₅Ga₀.₇₅N(0001), by its depth at interface 2, the N face, (000-1), of Al₀.₂₅Ga₀.₇₅N under Al₂O₃"], "model": "The clean cell has 285 atoms and is 11.5 × 11.5 Å in the plane. It repeats 13 Å of Al₀.₂₅Ga₀.₇₅N and 11 Å of amorphous Al₂O₃, with no vacuum. The cell is a periodic stack of 13 Å of Al₀.₂₅Ga₀.₇₅N(0001), at GaN's r²SCAN lattice in the plane, and 11 Å of amorphous Al₂O₃, of about 3.2 g/cm³. The alloy's Al atoms lie at random, while its band edges are those of an ordered crystal. The channel's two faces have 12 N–Al, 10 Ga–O, 4 Al–O, 3 N–H and 1 Ga–H bonds. The film has just enough oxygen to close every shell. The learned potentials NEP89 and PET-MAD melted the film and cooled it over about 110 ps, with restraints that kept the faces' chosen bonds, the layers and a small dipole, and hindered its crystallising. It was chosen from several such quenches for a clean gap and a weak field in the channel, in r²SCAN, as Al₂O₃ on GaN(0001), whose elements were then changed. r²SCAN made and undid 24 defects in it, to let it settle, and relaxed its atoms and its period. A real interface has many local structures, and this is only one model. The disorder of so small a cell leaves a built-in field of about 0.6 V/nm in the film, in HSE06, which shifts its levels with depth. The Al₂O₃ has partly ordered, following the crystal, with its O in five planes, so it is no true glass, though its band edges are taken as the glass's.", "method": "Plane-wave PAW DFT in our DFT code, with waves that fade out about a cutoff of 510 eV and end at 561, the one k-point (¼, ¼, ¼) and 0.01 eV of Gaussian smearing. The meta-GGA r²SCAN and the screened hybrid HSE06 each relaxed all the atoms, at a fixed lattice. The learned potential PET-MAD, which knows no charge, relaxed 52 starts near this site and proposed 14 forms. Rough neutral single points, and then the relaxed states' orbitals, suggested which charges could be stable with the Fermi level between about -0.2 and 4.0 eV on HSE06's scale below. No charge past ±4 was tried, nor past ±2 in a cell that differs from the clean one only by an O atom or an added H. r²SCAN relaxed the likeliest forms, and some that were built by rule, with the charge +3, +1 or 0. In each charge that it held, it also relaxed any new form among the lowest two that another learned potential found from those forms and 32 or more distortions. That search had two rounds, whose starts and forms are counted together, repeats included. The second had more and other distortions, and handed up to twice as many forms to r²SCAN. HSE06 relaxed the lowest of them and further starts, with the charge +1, 0 or −1. Each charge's lowest state was then solved again, in every functional, with a free spin and a search for lower electronic states. A charge counts only if it stays at the defect. Its periodic images are removed by this study's own solution of Komsa and Pasquarello's model, with a Gaussian charge and a fitted dipole between layers of calculated permittivity, lined up at the far atoms. As a check, HSE06 relaxed each state again in a cell of twice the area, without that search. A layer's band edges are calculated apart, in the same functional on a k-mesh, and lined up by the potential at its inner atoms. They are the bulk material's, and lack a thin layer's confinement, though a monolayer's are those of the lone sheet. A crystal's have r²SCAN's shift from spin–orbit coupling, which nothing else has, and a glass's lie in the tails of its bands. No energy has vibrations or temperature.", "known_errors": "Against 10 measured levels of dangling bonds at Si and SiC under SiO₂, HSE06 was 0.58 eV off on average (28% of the gap). That failed our check, as it did no better between like cases than predicting no change. On Si its +1/0 levels were on average 0.31 eV too low (28%), and its 0/−1 levels 0.13 eV too high (12%). On SiC those of a C adatom over a second-layer C, which may not be the measured centre, were 2.01 eV too high (62%). On the hollow site, which was tried afterwards, its +1/0 level was 0.43 eV too low (13%), and its 0/−1 level 0.92 eV too high (28%). Against 46 measured levels of main-group defects in bulk crystals, placed in the middle of such stacks' channels, HSE06 gave a value for 43, and was 0.13 eV off on average (7% of the gap). That missed our marks, but beat predicting no change between like cases. Against 24 measured levels of transition metals placed likewise, HSE06 was 0.18 eV off on average (13% of the gap). That passed our check. Against 9 measured levels in insulators, which are less surely assigned, HSE06 gave a value for 7, and was 0.54 eV off on average (8% of the insulator's calculated gap), mostly too low. That missed our marks, but beat predicting no change between like cases. Against 36 measured valence offsets at insulators, HSE06 was 0.73 eV off on average (36% of their size), mostly too low. That missed our marks, but beat predicting no change between like cases. HSE06's isotropic hyperfine couplings were a median of 22% from 9 measured ones. That missed our marks, but beat predicting no change between like cases. This stack's HSE06 barrier for holes from Al₀.₂₅Ga₀.₇₅N into amorphous Al₂O₃, at its (0001) face, is 0.77 eV (77%) under the median of 2 laboratories' measurements. This stack's HSE06 barrier for electrons from Al₀.₂₅Ga₀.₇₅N into amorphous Al₂O₃, at its (0001) face, is 0.64 eV (30%) under one laboratory's measurement. A 4×4 k-mesh moved r²SCAN's formation energies of seven defects by up to 0.03 eV (about 1%) in a stack on Si that is 12 Å wide, and a Si vacancy's by 0.18 eV (about 5%) in one of 11 Å. The search for forms had one round unless the method says two, and it can miss a lower one, above all in a glass. After one round, a harder search put some charge over 0.1 eV lower in r²SCAN in 18 of 70 random defects, by 0.55 eV on average (19% of those formation energies) and up to 1.3. After two, a third round did so in 8 of 50 others, by 0.47 eV on average (23% of those formation energies) and up to 1.0. A state with fewer than two unpaired electrons had our DFT code's light search for lower electronic states, and its standard one lowered none of 180 such states. In 139 defects, VASP's r²SCAN levels on the same structures differed by 0.02 eV on average (0.8% of the first layer's HSE06 gap).", "notes": ["None of the other charges that were tried gave HSE06 a deep level in that range. This cell can't show a shallow level."], "conventions": "Edges, levels and orbitals count from each functional's own valence edge of Al₀.₂₅Ga₀.₇₅N, where that layer comes nearest to the defect. A formation energy has the Fermi level there, and exchanges atoms with O₂ molecules and N₂ molecules. Atoms keep their numbers in the clean stack. The near atoms' places count from the defect's centre, with z across the layers. Each is at its periodic image nearest that, so a bond may cross the cell's edge. An IAO charge is an atom's charge in our DFT code's intrinsic atomic orbitals.", "the_site_in_the_clean_stack_in_HSE06": {"atoms": [{"atom": "N67", "bonds_angstrom": ["Ga 1.947", "Ga 1.948", "Ga 1.952", "Ga 1.960"], "bond_angles_degrees": [107.9, 108.5, 109.4, 109.8, 110.2, 111.0], "iao_charge": -0.85}]}, "band_edges_eV": {"HSE06": {"Al₀.₂₅Ga₀.₇₅N": {"valence": 0.0, "conduction": 3.71}, "amorphous Al₂O₃": {"valence": -1.05, "conduction": 4.39}}, "HISS": {"Al₀.₂₅Ga₀.₇₅N": {"valence": 0.0, "conduction": 4.6}, "amorphous Al₂O₃": {"valence": -1.27, "conduction": 5.24}}, "TASK": {"Al₀.₂₅Ga₀.₇₅N": {"valence": 0.0, "conduction": 3.67}, "amorphous Al₂O₃": {"valence": -0.88, "conduction": 5.24}}, "r²SCAN": {"Al₀.₂₅Ga₀.₇₅N": {"valence": 0.0, "conduction": 2.89}, "amorphous Al₂O₃": {"valence": -0.77, "conduction": 3.6}}, "G₀W₀ from HSE06, in the bulk crystal, on HSE06's scale, with no like correction to the defect's levels": {"known_error": "G₀W₀'s edges aren't shown to be better than the hybrids'. It has no vertex terms or vibrations, its gap of Si is 1.41 eV, or 26% over the 1.12 measured at room temperature, and a start from r²SCAN made seven crystals' gaps 6 to 15% narrower.", "Al₀.₂₅Ga₀.₇₅N": {"valence": -0.83, "conduction": 3.65}}}, "lowest held charges as the Fermi level rises through the gap of Al₀.₂₅Ga₀.₇₅N": {"HSE06": ["+1"], "HISS": ["+1"], "TASK": ["+1"], "r²SCAN": ["+1"]}, "charge_states": [{"charge": "+1", "formation_energy_eV": {"HSE06": -4.29, "HISS": -4.78, "r²SCAN": -3.76}, "in_HSE06": {"net_spin_moment_mu_B": 0, "atoms": [{"atom": "O286", "bonds_angstrom": {"Ga80": 2.024, "Ga81": 2.027, "Ga85": 2.036, "Ga52": 2.064}, "bond_angles_degrees": [107.8, 108.3, 109.2, 109.9, 110.4, 111.1], "iao_charge": -0.7}], "new_bonds_angstrom": {"Ga52–O286": 2.06, "Ga80–O286": 2.02, "Ga81–O286": 2.03, "Ga85–O286": 2.04}, "largest_move_of_a_host_atom_angstrom": {"within 5 Å": 0.1, "beyond": 0.04}, "included_correction_for_periodic_images_eV": 0.11, "near_atoms_angstrom": {"O286": [0.0, 0.0, 0.0], "Ga80": [-0.49, -1.86, 0.64], "Ga81": [-1.38, 1.35, 0.63], "Ga85": [1.85, 0.54, 0.66], "Ga52": [-0.01, -0.02, -2.06], "N36": [-1.33, 1.28, -2.53], "N95": [-0.48, -1.76, 2.56], "N66": [0.88, -3.02, -0.04], "N40": [1.75, 0.51, -2.57], "N96": [-1.36, 1.28, 2.54], "Ga112": [-0.01, 0.02, 3.17], "N71": [2.16, 2.33, 0.03], "N100": [1.79, 0.49, 2.58], "N63": [-3.09, 0.75, 0.01], "N35": [-0.47, -1.82, -2.59], "N68": [-0.84, 3.09, 0.03], "N62": [-2.23, -2.31, -0.03]}}, "change of HSE06's formation energy in a cell of twice the area, eV": 0.01}], "to_add_to_HSE06's_formation_energies_eV": {"with O from amorphous Al₂O₃ that is in equilibrium with the element Al": 5.0}, "HSE06's levels beyond that range, without the electronic search, eV": {"+1/−1": 4.12}, "charges_tried_and_not_held": {"HSE06": {"0": "an electron lay in the stack's own empty states, wholly or in part"}, "r²SCAN": {"+3": "a hole lay in the stack's own filled states, wholly or in part", "0": "an electron lay in the stack's own empty states, wholly or in part"}}, "agreement_of_the_functionals": {"formation_energies_of_one_sign": "1 of 1"}, "run_times": ["r²SCAN relaxation in our DFT code (285 atoms): 55 s on 16 vCPUs (AMD EPYC).", "search of the defect's forms with the learned potential PET-MAD, 2 runs (285 atoms): 226 to 398 s each on 16 vCPUs (AMD EPYC).", "r²SCAN single point with a search for lower states in our DFT code (285 atoms): 111 s on 16 vCPUs (AMD EPYC).", "r²SCAN rough single points on the proposed forms in our DFT code, 2 runs (285 atoms): 118 to 160 s each on 16 vCPUs (AMD EPYC 9755).", "r²SCAN relaxation in our DFT code, 6 runs (285 atoms): 11 to 17 s each on one H100.", "relaxations with a learned potential, and not DFT, 2 runs (285 atoms): 8 to 12 s each on one shared H100.", "r²SCAN single point with a search for lower states in our DFT code (285 atoms): 13 s on one H100.", "HSE06 relaxation in our DFT code (285 atoms): 322 s on 16 vCPUs (AMD EPYC).", "HSE06 single point with a search for lower states in our DFT code (285 atoms): 36 s on one H200.", "HSE06 relaxation in our DFT code, 5 runs (285 to 570 atoms): 18 to 39 s each on one H100.", "HSE06 single point with a search for lower states in our DFT code (285 atoms): 38 s on one H100.", "HISS single point with a search for lower states in our DFT code (285 atoms): 52 s on one H100.", "HISS single point with a search for lower states in our DFT code (285 atoms): 59 s on one H200.", "TASK single point with a search for lower states in our DFT code (285 atoms): 13 s on one H100.", "TASK single point with a search for lower states in our DFT code (285 atoms): 141 s on 16 vCPUs (AMD EPYC).", "HSE06 relaxation in our DFT code (570 atoms): 31 s on one H200."]}